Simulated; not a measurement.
{"formula": "NaPtF5", "space_group": "C2/c", "property": "spin–orbit splittings at the band edges", "method": {"name": "r²SCAN with spin–orbit coupling", "program": "dft", "known_error": "In our tests on 11 semiconductors with no atom heavier than tellurium, r²SCAN's split-off energies were typically 5% under the measured ones (in Carrier and Wei, arXiv:cond-mat/0403409), while its gaps are usually too narrow, and its spin splittings have had only one test against measurement (Sakano et al., arXiv:1205.3005)."}, "notes": ["The bands, and so the gap, were made self-consistent with spin–orbit coupling, with no atom moved.", "The crystal has an inversion, which with time reversal keeps every level twofold, so no band's spins are split.", "Coordinates of k are in the reciprocal axes of the conventional cell."], "caution": "The crystal's structure or ground state is in some doubt; see the notes after the results.", "structure": {"cell": {"a": 8.796, "b": 6.696, "c": 7.392, "beta": 112.22}, "sites": [["Na", "4e", 0, 0.4769, 0.25], ["Pt", "4a", 0, 0, 0], ["F", "4e", 0, 0.1018, 0.25], ["F", "8f", 0.0429, 0.2799, 0.974], ["F", "8f", 0.2301, 0.0617, 0.6277]], "relaxed_in": "r²SCAN", "starting_structure": "a calculated one from the Alexandria database"}, "values": {"r²SCAN_gap_without_the_coupling_eV": 0.88, "r²SCAN_gap_with_the_coupling_eV": 0.94, "valence_top_at": "zone-boundary point k = (1, 0, 0)", "conduction_bottom_at": "zone-boundary point k = (1, 0, 0)", "valence_spin_splitting_meV": 0, "valence_spin_splitting_coefficient_α_eV_Å": 0, "conduction_spin_splitting_meV": 0, "conduction_spin_splitting_coefficient_α_eV_Å": 0}, "ground_state": {"method": "r²SCAN", "program": "dft", "energy_above_hull_meV_per_atom": 39, "magnetic_order": "none"}, "notes_on_the_results": {"notes": ["Without the coupling, neither edge is a threefold level that lies clear of the other bands, so no split-off energy is given.", "The remaining notes are on the crystal's structure and ground state.", "In our tests on compounds of Rh, Ir, Pd, Pt or Au with oxygen or a halogen, so narrow a gap in r²SCAN was typically 45 to 65% narrower than HSE06's, which may itself be too wide."]}, "run_times": {"this_property": ["r²SCAN+SOC single point with band energies (14 atoms, 75 k-points, with a search for the band edges over many further k-points): 16 s on 16 vCPUs (Intel Xeon)."]}}